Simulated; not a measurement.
{"formula": "PbInBr2Cl", "space_group": "Cmcm", "property": "effective masses", "method": {"name": "r²SCAN+rVV10 without spin–orbit coupling or phonons, as the bare bands' conductivity masses, averaged over each edge's carriers at 300 K", "program": "The DFT code and BoltzTraP2 26.3.1", "known_error": "Without spin–orbit coupling, masses in compounds of Tl, Pb, Bi, Po or At can be far off, and in our tests on two lead chalcogenides were about four times the measured ones or more."}, "notes": ["A carrier's mass is the harmonic mean over directions.", "The distance to the next band is the least at one k-point, among the states within 0.1 eV of the edge.", "Spin–orbit coupling on its heavy atoms can change the masses markedly.", "Coordinates of k are in the reciprocal axes of the conventional cell.", "The remaining notes are on the crystal's structure and ground state.", "Without spin–orbit coupling, the gap in r²SCAN+rVV10 of a halide of Tl or Pb is typically about 10% too narrow.", "With spin–orbit coupling a gap in r²SCAN+rVV10 is usually too narrow, so it needn't be nearer the real one than the gap without."], "structure": {"cell": {"a": 4.394, "b": 13.906, "c": 10.608}, "sites": [["Pb", "4a", 0, 0, 0], ["In", "4c", 0, 0.2621, 0.25], ["Br", "8f", 0, 0.3567, 0.5573], ["Cl", "4c", 0, 0.9203, 0.25]], "relaxed_in": "r²SCAN+rVV10", "starting_structure": "a calculated one from the Alexandria database"}, "values": {"electron_mass_mₑ": 0.46, "electron_masses_by_direction_mₑ": {"along a": 0.25, "along b": 0.47, "along c": 2.1}, "electron_density_of_states_mass_mₑ": 0.85, "effective_density_of_conduction_states_at_300_K_per_cm3": 2e+19, "conduction_bottom_at": "near k = (0, 1, 0.25)", "distance_to_the_next_conduction_band_eV": 0.02, "hole_mass_mₑ": 1.1, "hole_masses_by_direction_mₑ": {"along a": 0.61, "along c": 1.2, "along b": 4.1}, "hole_density_of_states_mass_mₑ": 1.8, "effective_density_of_valence_states_at_300_K_per_cm3": 6.3e+19, "valence_top_at": "zone-boundary point k = (0, 1, 0)", "distance_to_the_next_valence_band_eV": 0.39}, "ground_state": {"method": "r²SCAN+rVV10", "program": "dft", "energy_above_hull_meV_per_atom": 39, "magnetic_order": "none"}, "run_times": {"this_property": ["r²SCAN+rVV10 single point with band energies, 6 runs (10 atoms, 48 k-points): from 4 s (bands at 42 k-points) to 15 s (bands at 320 k-points) on 16 vCPUs (AMD EPYC), summing to 59 s.", "r²SCAN+rVV10 single point with band energies (10 atoms, 48 k-points, bands at 2 k-points): 6 s on 4 vCPUs (AMD EPYC).", "BoltzTraP2, band interpolation and Boltzmann transport (10 atoms, 4 bands, 730 irreducible k-points): 14 s on 4 vCPUs (AMD EPYC).", "Together these used 17 vCPU-minutes."]}}